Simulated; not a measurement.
{"formula": "C13H5F5O2", "space_group": "P2_1", "property": "Bader charges", "method": {"name": "r²SCAN+rVV10, with Bader's analysis of the density", "program": "our DFT code", "known_error": "In our tests on over 100 crystals, our DFT code's and VASP's mean charges of an element differed by 0.01 e in the median, and by about 0.3 e at most, in perchlorates, where our DFT code's match a calculation with all the electrons."}, "notes": ["Sites are numbered by element in the order of the structure's list, and are given only where an element's atoms differ by 0.05 e or more.", "A Bader charge is not an oxidation state: in a salt it's usually smaller, and in an alloy it also counts how the atoms share the space.", "Our own script averages the atoms' charges, and gives any maximum of the density on a bond between two like atoms of a non-metal or metalloid to those atoms.", "The remaining notes are on the crystal's structure and ground state.", "In a crystal of molecules, the gap in r²SCAN+rVV10 was typically 35 to 45% narrower than by G₀W₀ in our tests."], "caution": "The crystal's structure or ground state is in some doubt; see the notes after the results.", "structure": {"cell": {"a": 6.526, "b": 4.541, "c": 17.678, "beta": 94.03}, "sites": [["C", "2a", 0.0298, 0.0116, 0.3132], ["C", "2a", 0.0046, 0.7281, 0.6342], ["C", "2a", 0.1536, 0.3132, 0.4177], ["C", "2a", 0.1325, 0.8197, 0.0503], ["C", "2a", 0.2203, 0.8719, 0.3089], ["C", "2a", 0.2417, 0.6517, 0.2511], ["C", "2a", 0.2889, 0, 0.0875], ["C", "2a", 0.3452, 0.1825, 0.4153], ["C", "2a", 0.3755, 0.9648, 0.3625], ["C", "2a", 0.4176, 0.5287, 0.23], ["C", "2a", 0.4216, 0.314, 0.1714], ["C", "2a", 0.4162, 0.6945, 0.8644], ["C", "2a", 0.4981, -0.006, 0.0818], ["H", "2a", 0.0991, 0.589, 0.22], ["H", "2a", 0.1896, 0.6778, 0.0057], ["H", "2a", 0.2558, 0.7468, 0.8531], ["H", "2a", 0.4206, 0.3541, 0.9553], ["H", "2a", 0.4334, 0.0926, 0.7446], ["O", "2a", 0.0476, 0.3099, 0.9342], ["O", "2a", 0.2411, 0.1964, 0.1421], ["F", "2a", 0.1225, 0.5237, 0.4678], ["F", "2a", 0.1256, 0.4409, 0.7367], ["F", "2a", 0.1855, 0.8639, 0.6347], ["F", "2a", 0.4992, 0.2683, 0.4632], ["F", "2a", 0.439, 0.34, 0.6352]], "relaxed_in": "r²SCAN+rVV10", "starting_structure": "a measured one from the Crystallography Open Database"}, "values": {"mean_charges_e": {"C": 0.39, "H": 0.11, "O": -1.16, "F": -0.67}, "charges_of_unlike_sites_e": {"C1": 0.59, "C2": 0.65, "C3": 0.65, "C4": 1.03, "C5": 0.08, "C6": -0.01, "C7": 0.42, "C8": 0.67, "C9": 0.6, "C10": 0.02, "C11": 0.45, "C12": 0.01, "C13": -0.02}, "mean_basin_volumes_Å3": {"C": 9.1, "H": 6.1, "O": 16.5, "F": 14.9}}, "ground_state": {"method": "r²SCAN+rVV10", "program": "our DFT code", "energy_above_hull_meV_per_atom": 378, "magnetic_order": "none"}, "notes_on_the_results": {"notes": ["The remaining notes are on the crystal's structure and ground state.", "The crystal's relaxation moved far from the starting structure.", "Its volume ends 10% smaller than in the measured structure from which it began. The calculation leaves out thermal and zero-point expansion."]}, "run_times": {"this_property": ["Our DFT code, r²SCAN+rVV10 single point with Bader charges (50 atoms, 80 k-points): 32 s on 16 vCPUs (AMD EPYC)."]}}